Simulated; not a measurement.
{"material": "amorphous C₉₄H₆ at 3.468 g/cm³", "family": "covalent amorphous films", "design": {"base": "C", "second": "H", "second_percent": 6, "third": null, "third_percent": 0, "fourth": null, "fourth_percent": 0, "packing": 103}, "nominal_atomic_percent": {"C": 94.0, "H": 6.0}, "method": "One cell of this glass, which learned potentials quenched from the melt and DFT then relaxed. One cell's values scatter about the glass's. Springs hindered gas molecules from forming while it was hot, and where there is Si they also hinder any O from bonding to C or H. The density is an input. So fast a quench leaves far more dangling bonds than a real film has, and the composition may really crystallise or unmix. VASP then calculated the cells in r²SCAN+rVV10 at one k-point, without spin. A cell counts as relaxed if no force is over 0.15 eV/Å. A learned potential proposes how the ions follow a strain or a field, and directions in which it slides are pinned. That can leave one cell's modulus a fifth too high. The moduli are Voigt's averages, an upper bound. Neighbours are counted within 0.4 Å of the sum of their covalent radii but not across four-membered rings, and their means are over the atoms other than hydrogen. The mean bond length averages each kind of bond's median, and leaves out bonds to hydrogen. The formation energy is from the elements' crystals and molecules, whose runs had their own cutoff and k-meshes, with no correction. The electrons' responses are plain r²SCAN's. The spectrum is of independent electrons on a finer mesh, with the empty bands raised by HSE06's shift. The index is at 633 nm, from ε∞ in a finite field, with that spectrum's dispersion. A defect's absorption can pull a cell's index below √ε∞.", "check_against_measurements": {"summary": "Against measurements on deposited films, at their measured densities, this method's mean error, and its root-mean-square error in a change, were: Young's modulus 15% high and 31% (9 cases, and 4 with no value); index 31% high and 76% (10 cases, and 7 with no value); dielectric constant κ 4% low and 23% (13 cases, and 1 with no value). Over amorphous materials of all sorts, they were 1% high and 2% for 50 bond lengths, and 1% high and 13% for 53 coordination numbers. The index did no better than predicting no change. No formation energy or thermal conductivity was compared.", "properties": {"Young's modulus": {"bar": "missed, with an error in a change of 31%, against a bar of 22% and 143% for predicting no change", "least_change_taken_as_resolved": "37%"}, "dielectric constant κ": {"bar": "missed, with an error in a change of 23%, against a bar of 15% and 40% for predicting no change", "least_change_taken_as_resolved": "27%"}, "mean bond length": {"bar": "missed, with an error in a change of 2.7% among films, against a bar of 2% and 22% for predicting no change", "least_change_taken_as_resolved": "4%"}, "mean coordination number": {"bar": "missed, with an error in a change of 13% (15% among films), against a bar of 10% and 69% for predicting no change", "least_change_taken_as_resolved": "17%"}}, "failed": {"refractive index": "an error in a change of 76%, against a bar of 3.5% and 18% for predicting no change"}}, "atoms_in_the_cell": {"C": 97, "H": 6}, "density_g_per_cm3": 3.468, "youngs_modulus_gpa": 982.014, "mean_coordination": 3.918, "mean_bond_length_angstrom": 1.518, "formation_energy_ev_per_atom": 0.605, "pressure_gpa": 32.508, "bulk_modulus_gpa": 475.861, "shear_modulus_gpa": 424.725, "hse06_gap_between_levels_at_gamma_ev": 0.497, "failures": ["It gave no response to a field. Its ε∞ was very uneven or far too large, as a level in the gap can make it, and is left out."], "structure_from_the_learned_potential": {"cubic_cell_side_angstrom": 8.246, "positions_angstrom": {"C": [[6.78, 1.32, 6.465], [2.869, 1.443, 2.753], [4.02, 3.373, 1.979], [6.317, 7.54, 1.273], [0.639, 1.375, 1.621], [7.367, 2.599, 2.786], [5.339, 1.566, 4.531], [7.332, 7.206, 2.293], [2.54, 5.46, 1.173], [6.804, 6.314, 4.982], [7.807, 2.643, 4.238], [2.355, 6.466, 5.71], [3.719, 7.406, 8.046], [5.904, 4.483, 3.726], [0.924, 1.786, 4.094], [7.201, 5.233, 3.991], [4.887, 5.858, 1.915], [2.144, 2.506, 3.512], [4.443, 7.627, 3.469], [2.819, 8.205, 7.155], [6.573, 0.741, 1.142], [1.319, 0.251, 7.086], [4.308, 6.244, 4.077], [4.338, 1.781, 6.631], [4.148, 1.91, 2.262], [4.757, 7.368, 5.864], [3.76, 7.948, 1.145], [5.105, 7.635, 7.285], [3.036, 0.164, 3.536], [5.726, 2.814, 0.236], [2.639, 3.256, 0.275], [4.172, 1.181, 1.0], [7.95, 6.079, 2.928], [3.237, 7.698, 5.84], [3.019, 5.662, 4.636], [7.913, 6.278, 6.062], [2.839, 4.201, 6.464], [3.913, 3.967, 3.206], [2.133, 7.906, 1.545], [0.071, 3.512, 0.673], [0.588, 0.669, 3.064], [5.359, 3.666, 1.384], [6.086, 3.328, 2.747], [5.417, 1.915, 3.083], [5.149, 4.547, 5.247], [1.206, 4.364, 3.513], [0.03, 4.083, 4.412], [6.904, 4.373, 7.201], [7.917, 0.938, 0.468], [2.348, 5.566, 6.935], [2.043, 1.127, 1.42], [1.695, 7.819, 3.029], [7.144, 3.16, 8.079], [0.517, 4.034, 5.765], [1.576, 3.441, 2.508], [6.508, 2.335, 5.346], [5.396, 0.011, 4.612], [1.231, 5.892, 0.654], [1.931, 5.477, 3.695], [7.632, 1.903, 7.532], [1.083, 5.156, 7.666], [5.439, 0.869, 7.19], [1.511, 3.277, 6.517], [7.424, 0.106, 3.237], [7.468, 0.145, 5.919], [0.344, 2.778, 1.894], [2.904, 1.779, 0.377], [0.31, 7.998, 8.035], [1.021, 6.621, 3.692], [6.312, 6.962, 7.959], [6.499, 5.483, 0.008], [2.678, 3.956, 1.523], [4.847, 7.288, 1.971], [8.195, 4.989, 6.663], [3.264, 5.969, 8.105], [1.81, 1.794, 6.501], [3.714, 3.82, 7.571], [5.889, 3.675, 6.181], [4.344, 5.075, 7.935], [2.98, 0.612, 4.899], [6.831, 7.837, 4.617], [1.292, 3.676, 7.97], [6.663, 1.251, 2.553], [0.74, 0.031, 5.728], [7.521, 7.35, 7.089], [5.496, 1.368, 0.359], [5.335, 5.045, 0.829], [3.347, 3.186, 4.309], [4.888, 3.041, 7.187], [3.049, 1.401, 7.218], [4.707, 5.217, 3.151], [0.925, 6.874, 5.263], [4.012, 1.83, 5.117], [3.527, 4.352, 5.211], [5.288, 6.081, 5.248], [1.575, 1.109, 5.202], [1.042, 7.204, 0.778]], "H": [[0.104, 5.388, 2.211], [8.175, 4.498, 1.058], [0.298, 2.074, 7.071], [4.862, 5.387, 7.054], [7.367, 5.562, 0.631], [2.796, 6.021, 2.05]]}}, "structure_relaxed_by_dft": {"cubic_cell_side_angstrom": 8.246, "positions_angstrom": {"C": [[6.777, 1.319, 6.472], [2.869, 1.438, 2.75], [4.034, 3.363, 1.976], [6.283, 7.548, 1.268], [0.633, 1.373, 1.627], [7.369, 2.593, 2.789], [5.347, 1.568, 4.537], [7.315, 7.199, 2.301], [2.558, 5.465, 1.174], [6.807, 6.322, 4.982], [7.805, 2.643, 4.242], [2.353, 6.475, 5.71], [3.712, 7.414, 8.042], [5.88, 4.47, 3.741], [0.919, 1.783, 4.099], [7.17, 5.249, 3.977], [4.919, 5.859, 1.907], [2.141, 2.5, 3.512], [4.451, 7.643, 3.459], [2.816, 8.21, 7.154], [6.573, 0.739, 1.14], [1.313, 0.231, 7.093], [4.324, 6.263, 4.07], [4.335, 1.792, 6.629], [4.152, 1.903, 2.266], [4.754, 7.378, 5.862], [3.745, 7.941, 1.142], [5.096, 7.637, 7.288], [3.039, 0.158, 3.531], [5.734, 2.814, 0.232], [2.656, 3.26, 0.275], [4.173, 1.18, 1.0], [7.912, 6.07, 2.932], [3.238, 7.708, 5.839], [3.029, 5.672, 4.628], [7.917, 6.279, 6.06], [2.844, 4.218, 6.465], [3.924, 3.965, 3.204], [2.126, 7.901, 1.547], [0.075, 3.51, 0.669], [0.582, 0.66, 3.064], [5.367, 3.659, 1.386], [6.077, 3.314, 2.764], [5.421, 1.912, 3.087], [5.157, 4.558, 5.245], [1.168, 4.364, 3.517], [0.005, 4.091, 4.388], [6.917, 4.373, 7.196], [7.921, 0.935, 0.467], [2.35, 5.575, 6.944], [2.044, 1.126, 1.421], [1.696, 7.812, 3.033], [7.152, 3.16, 8.078], [0.529, 4.048, 5.748], [1.584, 3.434, 2.515], [6.515, 2.34, 5.346], [5.395, 0.017, 4.615], [1.212, 5.866, 0.695], [1.941, 5.482, 3.698], [7.632, 1.898, 7.533], [1.095, 5.153, 7.675], [5.431, 0.875, 7.186], [1.532, 3.28, 6.509], [7.412, 0.101, 3.242], [7.463, 0.146, 5.93], [0.347, 2.779, 1.895], [2.908, 1.782, 0.375], [0.308, 7.978, 8.048], [1.007, 6.608, 3.709], [6.303, 6.967, 7.966], [6.508, 5.48, 8.246], [2.684, 3.966, 1.532], [4.858, 7.309, 1.946], [8.207, 4.995, 6.668], [3.264, 5.974, 8.115], [1.813, 1.807, 6.492], [3.725, 3.833, 7.57], [5.903, 3.68, 6.178], [4.353, 5.087, 7.937], [2.979, 0.616, 4.897], [6.83, 7.846, 4.616], [1.298, 3.67, 7.958], [6.668, 1.25, 2.554], [0.736, 0.034, 5.735], [7.515, 7.348, 7.093], [5.495, 1.371, 0.356], [5.35, 5.041, 0.827], [3.372, 3.17, 4.343], [4.896, 3.049, 7.184], [3.039, 1.404, 7.217], [4.679, 5.235, 3.131], [0.922, 6.877, 5.268], [4.012, 1.837, 5.11], [3.544, 4.36, 5.216], [5.295, 6.093, 5.247], [1.576, 1.107, 5.206], [1.038, 7.188, 0.794]], "H": [[0.089, 5.392, 2.195], [8.206, 4.501, 1.058], [0.284, 2.07, 7.04], [4.874, 5.398, 7.06], [7.388, 5.578, 0.61], [2.775, 5.995, 2.105]]}}, "run_times": ["melt and quenches on learned NEPs in LAMMPS, and an anneal on PET-MAD-S 1.6, 6 runs (102 to 103 atoms): 6,676 to 6,849 s each on 4 vCPUs (AMD EPYC).", "r²SCAN+rVV10 relaxation in VASP, 6 runs (102 to 103 atoms): 211 to 1,366 s each on 16 vCPUs (AMD EPYC).", "r²SCAN response to a field in VASP, 3 runs (102 to 103 atoms): 520 to 648 s each on 16 vCPUs (AMD EPYC).", "r²SCAN+rVV10 force constants in VASP, with no result: 326 s on 16 vCPUs (AMD EPYC).", "r²SCAN+rVV10 elastic constants in VASP, 6 runs (102 to 103 atoms): 492 to 1,819 s each on 16 vCPUs (AMD EPYC).", "HSE06 levels in VASP, 4 runs (102 to 103 atoms): 54 to 371 s each on 16 vCPUs (AMD EPYC, Intel Xeon).", "r²SCAN optical spectrum in VASP, 4 runs (102 to 103 atoms): 167 to 270 s each on 16 vCPUs (AMD EPYC, Intel Xeon).", "r²SCAN+rVV10 force constants in VASP, 2 runs (102 to 103 atoms): 389 to 464 s each on 16 vCPUs (AMD EPYC, Intel Xeon).", "r²SCAN response to a field in VASP, with no result: 39 s on 16 vCPUs (AMD EPYC)."]}